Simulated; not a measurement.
{"formula": "Y2Fe5C4", "space_group": "Fmmm", "property": "orbital make-up of the electronic states", "method": {"name": "r²SCAN, with Löwdin's projections of the states", "program": "our DFT code", "known_error": "In our tests on 61 crystals, our DFT code and VASP agreed within 0.05 eV on a centre and 1 point on a share nine times in ten, but another choice of orbitals often changes a share by 10 to 60% of itself, and typically moves a centre by 0.1 eV, or by 0.3 for an early metal's d and 0.7 for a metal's p."}, "notes": ["Our DFT code projects the states on free atoms' orbitals, made orthogonal by Löwdin's method, and our own script averages over energy, so counts and shares are approximate.", "A shell's centre is the mean energy of the middle 80% of its filled states, over all its element's atoms, and its marks are the means around their 10% and 90% points. Its count includes its share of the bonds, so a formally empty shell has one too.", "Energies are from the Fermi level, and states are counted down to −12 eV, or −17 for Y 4d and C 2p. A shell may have gaps between its marks, so its centre is a mean and needn't be a level. Weight in a distant band can pull a mark far out, and the centre too.", "Densities of states are of both spins, and are converged to about 5%, except beside narrow peaks and in dips. Those at the Fermi level are averaged over about 0.1 eV, so beside a steep edge they take in its tail.", "The rest of the states lies in shells that aren't named, such as most elements' outer s, or in no orbital, as between the atoms. Most metals' empty p shells aren't projected on, so their neighbours' counts and shares take in part of that weight.", "The d shell of Y is wide enough to take in part of the neighbours' states, so its weight in the filled states and at the Fermi level can be too high.", "The remaining notes are on the crystal's structure and ground state.", "r²SCAN puts the magnetic metals Cr, Fe and Co too low in energy beside many of their compounds, so one that has been made can seem unstable, most of all where that element is among its competing phases.", "r²SCAN can give a metal moments that are too large, or that the real one lacks, and can choose the wrong order."], "structure": {"cell": {"a": 4.835, "b": 9.783, "c": 10.234}, "sites": [["Y", "8i", 0, 0, 0.3477], ["Fe", "4a", 0, 0, 0], ["Fe", "8e", 0.25, 0.25, 0], ["Fe", "8f", 0.25, 0.25, 0.25], ["C", "16m", 0, 0.1525, 0.1351]], "relaxed_in": "r²SCAN", "starting_structure": "a calculated one from the Open Quantum Materials Database"}, "values": {"filled_shells": {"Y 4d": {"electrons_per_atom": 2.2, "centre_eV": -3.41, "lower_mark_eV": null, "upper_mark_eV": -0.7}, "Fe 3d": {"electrons_per_atom": 6.6, "centre_eV": -2.91, "lower_mark_eV": -5.6, "upper_mark_eV": -0.9}, "C 2p": {"electrons_per_atom": 3.4, "centre_eV": -5.05, "lower_mark_eV": -6.8, "upper_mark_eV": -2.5}}, "states_at_the_fermi_level_per_eV_per_atom": 0.49, "mean_states_per_eV_per_atom_in_ranges_from_the_fermi_level": {"−1.5 to 0 eV": 0.54, "−0.3 to 0 eV": 0.39, "0 to 0.3 eV": 0.66, "0 to 1.5 eV": 0.72}, "shares_at_the_fermi_level_percent": {"Fe 3d": 66, "Y 4d": 19, "C 2p": 9, "the rest": 6}, "states_at_the_fermi_level_per_eV_per_atom_of_its_element": {"Y 4d": 0.5, "Fe 3d": 0.71, "C 2p": 0.12}}, "ground_state": {"method": "r²SCAN", "program": "our DFT code", "energy_above_hull_meV_per_atom": 200, "magnetic_order": "ferrimagnetic"}, "notes_on_the_results": {"notes": ["Part of Y 4d lies far down, among the s bands, which pull its lower mark down to −9.7 eV, so that isn't given as a value.", "Within 1.5 eV of the Fermi level the density of states, per eV and atom and averaged over about 0.1 eV, is highest (0.89) at +1.15 eV. Within 1.5 eV of the Fermi level it is lowest (0.28) at −0.35 eV."]}, "run_times": {"this_property": ["Our DFT code, r²SCAN single point with density of states (11 atoms, 9×9×9 k-mesh, 17×17×17 k-mesh for the density of states, spin-polarised): 2.3 min on 16 vCPUs (Intel Xeon)."]}}